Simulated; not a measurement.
{"formula": "Ca2Ga2O5", "space_group": "Ima2", "property": "a calculation that gave no result", "of": {"calculation": "a search for hops corrected by DFT", "settings": {"ion": "O", "by": "vacancy", "directions": 1}}, "method": {"name": "a search for hops corrected by DFT, for the crystal as relaxed in r²SCAN", "program": "UPET 0.3.1, and the DFT code"}, "notes": ["The remaining notes are on the crystal's structure and ground state.", "The gap in r²SCAN is typically 20 to 30% too narrow, by our tests."], "structure": {"cell": {"a": 14.58, "b": 5.571, "c": 5.352}, "sites": [["Ca", "8c", 0.1071, 0.0276, 0], ["Ga", "4a", 0, 0, 0.4883], ["Ga", "4b", 0.25, 0.5707, 0.0353], ["O", "4b", 0.25, 0.6237, 0.3853], ["O", "8c", 0.0142, 0.7457, 0.24], ["O", "8c", 0.1411, 0.0701, 0.4578]], "relaxed_in": "r²SCAN", "starting_structure": "a calculated one from the Materials Project"}, "ground_state": {"method": "r²SCAN", "program": "dft", "energy_above_hull_meV_per_atom": 9, "magnetic_order": "none"}, "notes_on_the_results": {"notes": ["No barrier is given for O by vacancies, since one candidate hop's saddle wasn't reached or wasn't sought, and the learned potential's rough energy halfway along it leaves open that this hop gives a lower path. The search ran in the learned potential PET-MAD, in a supercell of 72 atoms that repeats every 7.7 Å, with the crystal's lattice held. The vacancy is made by removing O²⁻, against a uniform background charge. As the potential relaxes it in this supercell, without DFT, the vacancy is lowest at O3. It is 0.52 eV higher at O1 and 1.15 eV higher at O2. In r²SCAN, O2 is the lowest, and O3 is 0.75 eV higher and O1 is 1.87 eV higher. Energies are counted from the vacancy's lowest form, and the potential's values, in the same supercell, are in brackets. Those values and all of the potential's other figures below come from structures that the potential relaxed and DFT didn't. The potential's figures are counted from its own lowest form, which it puts 1.15 eV below the one that is lowest in r²SCAN. The vacancy's hops calculated in r²SCAN are one from O2 to O2, of 2.77 Å in the ab plane, with its saddle at 0.35 eV (1.76); one from O2 to O2, of 2.68 Å along c, at 0.64 eV (1.99); one from O3 to O3, of 3.17 Å along a, at 0.82 eV (2.07); one from O2 to O3, of 2.84 Å, at 1.26 eV (2.07); one from O2 to O3, of 2.75 Å, at 1.33 eV (2.20); one from O2 to O3, of 2.97 Å, at 1.36 eV (2.16); one from O3 to O3, of 3.34 Å in the bc plane, at 2.29 eV (2.46). The potential's own energies, on structures that it relaxed and DFT didn't, give 1.99 eV in this supercell. Taken as they stand, DFT's give a path in the bc plane at 0.64 eV. That figure fails a check, so it may be far off, and doesn't count as a value. The potential's own figures are also in doubt, since the vacancy's forms shift against each other by 1.78 eV between supercells of 72 and 288 atoms. Within one search, any second potential only recalculates the energies, with no atom moved, and its figures aren't given here."]}, "run_times": {"this_calculation": ["The learned potential PET-MAD, relaxations and nudged elastic bands for a vacancy's hops, then single points of the smaller cell in PET-OMat (71 atoms, at least 13 paths, minima and saddles relaxed again with 287 atoms): 35 min on 16 vCPUs (AMD EPYC).", "The learned potential PET-MAD, finite-difference Hessian to precondition DFT's steps, 10 runs (71 atoms): 56 to 82 s each on 4 vCPUs (AMD EPYC), summing to 12 min.", "r²SCAN single point, 59 runs (71 atoms, 1 k-point, charged cell): 15 to 35 s each on 4 vCPUs (AMD EPYC), summing to 21 min.", "Together these used 12 vCPU-hours."]}}